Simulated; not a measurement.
{"formula": "Sb2Se2S", "space_group": "R-3m", "property": "spin–orbit splittings at the band edges", "method": {"name": "r²SCAN with spin–orbit coupling", "program": "dft", "known_error": "In our tests on 11 semiconductors with no atom heavier than tellurium, r²SCAN's split-off energies were typically 5% under the measured ones (in Carrier and Wei, arXiv:cond-mat/0403409), while its gaps are usually too narrow, and its spin splittings have had only one test against measurement (Sakano et al., arXiv:1205.3005)."}, "notes": ["The bands, and so the gap, were made self-consistent with spin–orbit coupling, with no atom moved.", "The remaining notes are on the crystal's structure and ground state.", "With spin–orbit coupling a gap in r²SCAN+rVV10 is usually too narrow, so it needn't be nearer the real one than the gap without."], "caution": "The crystal's structure or ground state is in some doubt; see the notes after the results.", "values": {"r²SCAN_gap_without_the_coupling_eV": 0.14, "r²SCAN_gap_with_the_coupling_eV": 0.0}, "measured": ["Measured on Sb2Se2S (alloy, Pnma): band gap 1.25 eV (nanostructure, optical absorption)."], "structure": {"cell": {"a": 3.984, "c": 28.557}, "sites": [["Sb", "6c", 0, 0, 0.395], ["Se", "6c", 0, 0, 0.2169], ["S", "3a", 0, 0, 0]], "relaxed_in": "r²SCAN+rVV10", "starting_structure": "a calculated one from the Alexandria database"}, "ground_state": {"method": "r²SCAN+rVV10", "program": "dft", "energy_above_hull_meV_per_atom": 24, "magnetic_order": "none"}, "notes_on_the_results": {"notes": ["With the coupling any gap is under 0.05 eV in this functional, so there are no band edges to tell of.", "HSE06 with the coupling keeps a gap, of 0.18 eV.", "The remaining notes are on the crystal's structure and ground state.", "Learned potentials relaxed some other structures of this formula and put them higher, and DFT didn't calculate them, so one may still be lower.", "In r²SCAN+rVV10, a gap as narrow as this crystal's is often half the real one, or less."]}, "run_times": {"this_property": ["r²SCAN single point, 2 runs (5 atoms): 3 s (100 k-points) and 7 s (392 k-points) on 4 vCPUs.", "r²SCAN single point with band energies, 3 runs (5 atoms, 242 k-points): from 6 s (bands at 10 k-points) to 15 s (bands at 104 k-points) on 4 vCPUs, summing to 28 s.", "r²SCAN+SOC single point with band energies (5 atoms, 121 k-points, with a search for the band edges): 30 s on 16 vCPUs (AMD EPYC).", "Together these used 11 vCPU-minutes."]}}